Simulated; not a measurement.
{"formula": "Ba5V3O12F", "space_group": "P6_3/m", "property": "point defect", "of": {"defect": "O on F's site"}, "method": {"name": "r²SCAN supercell at one k-point, searched from several starting structures in PBEsol, relaxed in VASP, given its energies by single points in our DFT code, corrected for its size, and set against HSE06's band edges", "program": "VASP 6.6.1 for the supercells' structures, with our DFT code for their energies, our DFT code for the band edges and the permittivity, and pydefect 0.10.1 for the correction", "known_error": "This sort of defect wasn't checked systematically, but donors' levels deeper than 0.1 eV were 0.4 eV from measured ones on average, and anion vacancies' 0.6 eV; formation energies were 0.5 eV off for Schottky and Frenkel pairs, nearly all in halides, and a like calculation of neutral oxygen vacancies was 0.8 eV off. All those tests but the oxygen vacancies' had VASP's energies for the supercells, and not our DFT code's. The cells weren't relaxed again in our DFT code, which would usually change the energies only slightly. A capture's relaxation and emission peak are more sensitive to that."}, "notes": ["The remaining notes are on the crystal's structure and ground state.", "In our tests on thirteen oxides of pentavalent V, the gap in r²SCAN was from 13% narrower than the measured one to 30% wider, and more often wider."], "values": {"host_band_gap_eV": 5.68, "stable_charges": [1, 0, -1], "transition_levels": [{"charges": "+1/0", "above_valence_band_eV": null, "below_conduction_band_eV": null}, {"charges": "0/-1", "above_valence_band_eV": 2.56, "below_conduction_band_eV": 3.12}], "formation_energy_with_fermi_level_at_valence_band_top_eV": {"+2": null, "+1": null, "0": 1.15, "-1": 3.71}, "formation_energy_with_fermi_level_in_mid_gap_eV": 0.87, "growth_for_these_energies": {"favours_the_defect": "most", "chemical_potentials_from_elements_at_0_K_eV": {"O": -1.1, "F": -4.11}, "in_equilibrium_with": ["O₂ gas at 1000 K and 1 bar", "solid Ba₃V₂O₈ from the Materials Project", "solid BaO from the Materials Project"]}, "opposite_growth": {"chemical_potentials_from_elements_at_0_K_eV": {"O": -4.49, "F": -5.48}, "in_equilibrium_with": ["solid BaF₂ from the Materials Project", "solid Ba₅V₅O₁₄ from the Materials Project", "solid BaV₁₃O₁₈ from the Materials Project"], "adds_to_formation_energy_eV": 2.03}, "unpaired_electrons": {"+1": null, "0": 1, "-1": 0}, "capture_of_a_carrier": {"charge_before": 0, "captures": "electron", "zero_phonon_line_eV": 3.12, "relaxation_energy_eV": null, "mean_phonon_energy_meV": null, "huang_rhys_factor": null, "classical_barrier_to_nonradiative_capture_eV": null, "emission_peak_if_radiative_eV": null, "emission_width_at_300_K_eV": null}}, "structure": {"cell": {"a": 10.448, "c": 7.871}, "sites": [["Ba", "4f", "1/3", "2/3", 0.0006], ["Ba", "6h", 0.0151, 0.2552, 0.25], ["V", "6h", 0.4015, 0.3677, 0.25], ["O", "6h", 0.1549, 0.6739, 0.25], ["O", "6h", 0.5339, 0.1249, 0.25], ["O", "12i", 0.0918, 0.3466, 0.5765], ["F", "2a", 0, 0, 0.25]], "relaxed_in": "r²SCAN", "starting_structure": "a calculated one from the Materials Cloud three-dimensional crystals database, as copied in the data set Massive Atomic Diversity"}, "ground_state": {"method": "r²SCAN", "program": "our DFT code", "energy_above_hull_meV_per_atom": 0, "magnetic_order": "none"}, "notes_on_the_results": {"notes": ["Charges from +3 to −1 were calculated, in a supercell of 84 atoms whose images lie 10.4 Å apart. There, at one mean-value k-point, away from Γ, VASP relaxed about 28 defect structures with PBEsol, and then, with r²SCAN, the best at each charge that the defect held. A relaxation stops, often at its first step in the second functional, once it is predicted to gain under 4 meV more in the first or 8 meV in the second, and that gain is counted. One that runs out of steps may have up to 50 meV left. The size correction (after Kumagai and Oba) uses a static permittivity of 10.0 to 10.6 by axis.", "Aligned by the mean electrostatic potential, HSE06's valence-band top lies 0.71 eV below r²SCAN's, and its conduction-band bottom 0.56 eV above r²SCAN's, whose gap is 4.41 eV with the supercell's settings. Unless it is said below, a deep level stays put while those edges move, so its depth changes by that edge's shift.", "The formation energies and levels are from single points in our DFT code with r²SCAN, at the same k-point, on the structures that VASP relaxed: the perfect cell's and the defect's at charges of +3, +2, +1, 0 and −1. The elements' energies are our DFT code's too, as the chemical potentials are. The structures, the spins, the orbitals that decide which states count and the relaxation that follows a capture are VASP's. So are r²SCAN's own gap and band edges above, and the energy by which the perfect crystal traps a carrier, which therefore compares only roughly with the energies here.", "At a charge of −1, it has 3 Ba at 2.46 Å, where F had 3 Ba at 2.59 Å. At a charge of 0, with one unpaired electron and 96% of the atoms' spin on one O, it has 3 Ba at 2.65 Å, where F had 3 Ba at 2.59 Å. At a charge of +1, it has 1 O at 1.48 Å and 2 Ba at 2.68 to 2.73 Å, where F had 3 Ba at 2.59 Å (of which 1 Ba is now 4.92 Å away), and lies 2.3 Å off the site.", "At a charge of 0 the defect can capture an electron from the conduction-band bottom, which frees 3.12 eV. The energy that the atoms then give to phonons is too sensitive to the small forces that were left on the initial structure, so it isn't given, and nor is what follows from it. Any error in HSE06's gap passes into these energies. The electron is taken from its band's edge, though by this method it first traps itself in this crystal, by 0.89 eV, which would lower the zero-phonon line by as much.", "F₂ and O₂ are taken as no richer than at 1000 K and 1 bar, and all else is at 0 K. With the Fermi level near enough to the valence-band top, or less than 1.97 eV below the conduction-band bottom, its energy is below zero, so it would form until it had pushed the Fermi level back.", "At a charge of +2, where it isn't stable, the last carriers may be the band's own, which only so small a cell holds near the defect. At a charge of +1 it has moved so far that it is really an interstitial beside a vacancy. Only the nearest neighbours are listed, so longer bonds may be left out. In such a compound of V, HSE06's gap may be too wide as well as too narrow, and the levels' depths err with it. The edges' error also passes into the formation energies of charged states, and of those with a shallow or localised carrier.", "At positive charges the search also started with this O bonded to a neighbouring atom. Where that left a charge with several likely forms, r²SCAN relaxed each, and chose among them. A lower form that none of the starts leads to isn't ruled out.", "With two or more holes, this defect may have a lower structure than the search found, since the atoms around it can then bond or move in more ways than were tried. So the values that this is likeliest to change aren't given, and the others are for the structures that were found."]}, "run_times": {"this_property": ["Our DFT code, r²SCAN single point (42 atoms, 3×3×3 k-mesh): 34 s on 4 vCPUs (Intel Xeon).", "Our DFT code, HSE06 single point with band energies (42 atoms, 12 k-points, bands at 2 k-points): 5.6 min on 16 vCPUs (Intel Xeon).", "Our DFT code, r²SCAN single point with band energies (42 atoms, 36 k-points, bands at 4 k-points): 8 s on 16 vCPUs (AMD EPYC).", "Our DFT code, r²SCAN DFPT Γ-point phonons, permittivity and Born charges with their ground state (42 atoms, 3×3×3 k-mesh, further k-points of its own for the field's response): 3.0 min on 16 vCPUs (AMD EPYC).", "pydefect, finite-size charge corrections, 29 runs: 2 to 5 s each on 4 vCPUs, summing to 83 s.", "Our DFT code, r²SCAN single point, 6 runs (84 atoms, 1 k-point): from 42 s (charged cell) to 2.3 min (spin-polarised) on 4 vCPUs (Intel Xeon), summing to 8.2 min.", "Its runs, timed or not, include those on the perfect crystal, and any on an element, but not those behind its hull of competing phases."]}}